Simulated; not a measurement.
{"formula": "AuBS2", "space_group": "C2/c", "property": "band gap", "method": {"name": "HSE06, without phonons or spin–orbit coupling, but for the values that name the coupling", "program": "dft", "known_error": "In our tests on 150 semiconductors to which it gave 1 to 4 eV, HSE06 missed the measured gap by 0.3 eV on average, and was up to about 1 eV too narrow in ionic ones."}, "notes": ["HSE06's band edges were sought on its k-mesh, at points where the ground state's bands lie at or near their edges, and where its own levels pointed to a narrower gap. So a place that symmetry doesn't fix is usually taken from those bands, and is only rough.", "The change that spin–orbit coupling makes to the gap is from HSE06 made self-consistent with it.", "In our tests on 16 gaps under 4 eV, HSE06 with the coupling was 0.2 eV narrower than measured on average, and it can be 1 eV narrower in an ionic crystal.", "Coordinates of k are in the reciprocal axes of the conventional cell."], "structure": {"cell": {"a": 7.129, "b": 9.767, "c": 5.203, "beta": 113.86}, "sites": [["Au", "4e", 0, 0.0742, 0.25], ["B", "4e", 0, 0.4957, 0.25], ["S", "8f", 0.1489, 0.3944, 0.5882]], "relaxed_in": "r²SCAN+rVV10", "starting_structure": "a calculated one from the Alexandria database"}, "values": {"band_gap_eV": 2.27, "gap_type": "indirect", "valence_top_at": "near k = (0.51, 0, 0.07)", "conduction_bottom_at": "zone-boundary point k = (0.5, 0.5, −0.5)", "least_direct_gap_eV": 2.63, "least_direct_gap_at": "near k = (0.47, 0.02, 0.18)", "band_gap_with_spin_orbit_eV": 2.18, "least_direct_gap_with_spin_orbit_eV": 2.52}, "ground_state": {"method": "r²SCAN+rVV10", "program": "dft", "energy_above_hull_meV_per_atom": 74, "band_gap_eV": 1.58, "band_gap_with_spin_orbit_eV": 1.51, "magnetic_order": "none"}, "run_times": {"this_property": ["HSE06 single point with band energies, 2 runs (8 atoms): 9 s (24 k-points, bands at 2 k-points) and 16 s (80 k-points, bands at 4 k-points) on 16 vCPUs (AMD EPYC).", "HSE06+SOC single point with band energies (8 atoms, 24 k-points, bands at 2 k-points): 51 s on 16 vCPUs (AMD EPYC).", "Together these used 20 vCPU-minutes."]}}